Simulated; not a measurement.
{"formula": "ZrRuPtIn", "space_group": "F-43m", "property": "optical response and colour of a metal", "method": {"name": "r²SCAN", "program": "dft", "known_error": "In our tests on 21 metals, its reflectance near 633 nm missed the measured one by 4 percentage points in the median, but by 19 to 28 in copper, TiN and AuAl₂, and in an earlier test by 38 in VN."}, "notes": ["The spectrum is that of independent particles, without local fields or spin–orbit coupling. The free electrons' damping isn't calculated, but taken as 0.1 eV. The transitions between bands are smeared by 0.1 eV, and their lifetimes, which would smooth peaks and dips, are left out.", "A reflectance is a flat surface's at normal incidence, and the colour is that of its mirror reflection in daylight. They and ε are means over polarisations. The film is free-standing and has that mean ε, and the sunlight is AM1.5G. The sphere is far smaller than the wavelength, and a value for a range is a mean over photon energy. The dip is the lowest clear local minimum from 390 to 750 nm, and its place is only rough.", "These are the figures of the magnetic order that is given, and can change much with that order. The plasma energy and colour can be far off if the moments are false.", "The lowest plasmon is taken as the first energy at which ε₁ rises through zero with an ε₂ under 2, or under 5 if that zero is sharp. The strongest peak of energy loss can lie far higher. Over 8 eV ε₁ often grazes zero, so the plasmon can be many eV wide, and another zero could have counted. Its energy hasn't been tested against measurement.", "The remaining notes are on the crystal's structure and ground state.", "The magnetic orders were compared without spin–orbit coupling, which is strong on Ru, and can change which is lowest.", "r²SCAN can give a metal moments that are too large, or that the real one lacks, and can choose the wrong order."], "values": {"unscreened_plasma_energy_of_free_electrons_eV": 3.74, "lowest_plasmon_eV": 13.8, "interband_onset_eV": null, "reflectance_percent": {"450 nm": 49, "550 nm": 47, "633 nm": 52, "650 nm": 52}, "permittivity_at_633_nm": {"ε1": 8.6, "ε2": 23}, "dip_in_reflectance": {"wavelength_nm": 520, "reflectance_percent": 46}, "interband_ε2": {"0.5 eV": 39, "0.75 eV": 24, "1 eV": 19, "1.25 eV": 15, "1.5 eV": 14, "2 eV": 22, "3 eV": 18, "5 eV": 10}, "colour_CIELAB": {"L*": 75, "a*": 4, "b*": 0, "C*": 4}, "sunlight_absorbed_by_an_opaque_piece_percent": 50, "daylight_through_a_10_nm_film_percent": 23, "width_of_hyperbolic_range_eV": null, "absorption_of_a_small_sphere_in_water_um2_per_um3": {"400 to 700 nm": 10, "700 to 1350 nm": 5.4}, "mean_interband_ε2_from_800_to_2500_nm": 20}, "structure": {"cell": {"a": 6.536}, "sites": [["Zr", "4a", 0, 0, 0], ["Ru", "4c", 0.25, 0.25, 0.25], ["Pt", "4d", 0.75, 0.75, 0.75], ["In", "4b", 0.5, 0.5, 0.5]], "relaxed_in": "r²SCAN", "starting_structure": "a calculated one from the Alexandria database"}, "ground_state": {"method": "r²SCAN", "program": "dft", "energy_above_hull_meV_per_atom": 74, "magnetic_order": "antiferromagnetic"}, "notes_on_the_results": {"notes": ["The mean ε₁ first rises through zero at 0.98 eV, but with an ε₂ of 21 that is too damped to count as a plasmon. The lowest zero that is sharp, or has little loss, is the plasmon at 13.80 eV.", "Up to 8 eV, the mean ε₂ of the transitions between bands has a local peak of 23 at 1.9 eV. It is already over 1 at 0.3 eV, the lowest energy that is looked at, so no onset is given. A clear window, in which it stays under 1 just above the plasmon, is looked for only where the plasmon lies under 5 eV.", "At 633 nm, depending on the polarisation, the reflectance runs from 50 to 54%, a contrast of 4 points.", "Between 0.5 and 5 eV, a small sphere of it in water absorbs with its most prominent peak at 1.28 eV, where its cross-section for each volume is 6.5 μm² per μm³ and ε is 5.0 + 16i for the polarisation that absorbs most. By 5 eV that cross-section has risen further, to 51. The sphere's plasmon needs ε₁ near −3.5 and a small ε₂.", "The order of its spins splits polarisations that the structure makes alike, so its contrast between polarisations and any hyperbolic range may owe something to that order, and aren't given as values."]}, "run_times": {"this_property": ["r²SCAN single point with independent-particle optics (8 atoms, 1,728 k-points, 134 bands, k·p interpolation between the k-points, spin-polarised): 2.5 min on 16 vCPUs (Intel Xeon)."]}}